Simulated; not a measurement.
{"formula": "SrTiO3", "space_group": "Pm-3m", "property": "the optical frequencies, with the atoms that move in each", "method": {"name": "lattice dynamics at Γ, starting from the crystal as relaxed in r²SCAN0", "program": "our DFT code", "run_in": "r²SCAN0", "as_run": ["Our DFT code calculated the vibrations at Γ by perturbation theory in r²SCAN0, for the relaxed crystal."], "in_general": "The harmonic frequencies at the zone centre of the primitive cell are calculated in the ground state's own method and magnetic order, for a metal or an insulator. They leave out the longitudinal shift, anharmonicity and the rest of the zone, so they can't show that a crystal is stable. Against 15 or more crystals' measurements, r²SCAN's and HSE06's highest frequency was typically 2 or 3% off, more if soft. Our DFT code gives the force constants, or VASP the forces on displaced atoms, from which our own scripts take them. The scripts impose the crystal's symmetry and the acoustic sum rule, and find the modes."}, "notes": ["Our DFT code calculated the vibrations at Γ by perturbation theory in r²SCAN0, for the relaxed crystal."], "caution": "Some of these results are doubtful; see the notes after them.", "structure": {"cell": {"a": 3.881}, "sites": [["Sr", "1a", 0, 0, 0], ["Ti", "1b", 0.5, 0.5, 0.5], ["O", "3c", 0, 0.5, 0.5]], "relaxed_in": "r²SCAN0", "starting_structure": "a measured one from the Crystallography Open Database"}, "values": {"lowest_optical_vibration_at_Γ_in_cm⁻¹": -61, "highest_vibration_at_Γ_without_the_longitudinal_shift_in_cm⁻¹": 552}, "notes_on_the_results": {"notes": ["Optical vibrations at Γ in cm⁻¹, each with the element that has the largest share of its kinetic energy: 61i (×3, 68% O), 171 (×3, 47% Sr), 268 (×3, 100% O), 552 (×3, 99% O). In a polar crystal these are the transverse frequencies.", "An imaginary frequency means that in r²SCAN0 the crystal would distort along that vibration. Moving the atoms along the vibration at 61i cm⁻¹ would lower the space group to P4mm, R3m or Amm2, or further, depending on how its components are combined.", "With an imaginary vibration, no element's frequency in step with its copies is given, nor the root mean square of all."], "on_the_method": {"caveats": ["An imaginary frequency means that in r²SCAN0 the crystal would distort along that vibration."]}}, "run_times": {"this_calculation": ["Our DFT code, r²SCAN0 DFPT Γ-point phonons with their ground state (5 atoms, 256 k-points): 4.7 min on 16 vCPUs (Intel Xeon)."]}}